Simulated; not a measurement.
{"formula": "LaY2ScSb4", "space_group": "P2/m", "property": "plasma frequency and Fermi velocity", "method": {"name": "r²SCAN+rVV10", "program": "The DFT code and BoltzTraP2 26.3.1", "known_error": "In our tests on 28 metals, its plasma frequencies missed the measured ones by 13% in the median and were mostly too high, most of all in the magnets Fe and FeSn, at 1.7 and 2.6 times the measured."}, "notes": ["BoltzTraP2 interpolated the bands from 13424 irreducible k-points. The sums over the Fermi surface are at 300 K, without spin–orbit coupling. The plasma frequency is Drude's, unscreened. All electrons are taken to have one mean free path λ, which isn't calculated. Correlations that make electrons heavier are left out."], "values": {"plasma_frequency_eV": 1.81, "rms_fermi_velocity_1e5_m_per_s": 5.69, "resistivity_times_mean_free_path_1e-16_ohm_m2": 88.8, "lowest_plasma_frequency_eV": 1.7, "highest_plasma_frequency_eV": 1.99, "resistivity_times_mean_free_path_along_best_axis_1e-16_ohm_m2": 74.9, "resistivity_times_mean_free_path_along_worst_axis_1e-16_ohm_m2": 98.1}, "structure": {"cell": {"a": 7.586, "b": 4.39, "c": 7.602, "beta": 109.47}, "sites": [["La", "1a", 0, 0, 0], ["Y", "1f", 0, 0.5, 0.5], ["Y", "1g", 0.5, 0, 0.5], ["Sc", "1e", 0.5, 0.5, 0], ["Sb", "2m", 0.2641, 0, 0.7551], ["Sb", "2n", 0.2639, 0.5, 0.2544]], "relaxed_in": "r²SCAN+rVV10", "starting_structure": "a calculated one from the Alexandria database"}, "ground_state": {"method": "r²SCAN+rVV10", "program": "dft", "energy_above_hull_meV_per_atom": 45, "magnetic_order": "none"}, "notes_on_the_results": {"notes": ["The plasma frequency is 1.99 eV along [10−1], 1.71 along [101] and 1.70 along b, with a root mean square of 1.81. On their own k-mesh, these sums have 0.12 states per eV and atom at the Fermi level.", "The resistivity times λ is 74.9 × 10⁻¹⁶ Ω m² along [10−1], 97.5 along [101] and 98.1 along b, with a harmonic mean of 88.8."]}, "run_times": {"this_property": ["r²SCAN+rVV10 single point with band energies, 17 runs (8 atoms, 200 k-points): from 14 s (bands at 100 k-points) to 69 s (bands at 2,238 k-points) on 16 vCPUs (AMD EPYC), summing to 11 min.", "BoltzTraP2, band interpolation and Boltzmann transport, 4 runs (8 atoms, 5 bands): from 3 s (100 irreducible k-points) to 10 s (1,744 irreducible k-points) on 4 vCPUs (AMD EPYC), summing to 20 s.", "BoltzTraP2, band interpolation and Boltzmann transport, 2 runs (8 atoms, 5 bands): 76 s (4,774 irreducible k-points) and 10 min (13,424 irreducible k-points) on 32 vCPUs (AMD EPYC).", "Together these used 9.0 vCPU-hours."]}}